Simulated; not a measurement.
{"material": "Pb(001) on TaN-ended TaN(0001) (ε-TaN structure)", "family": "metal films on conducting carbides and nitrides", "design": {"metal": "Pb(001)", "substrate": "epsilon-TaN(0001):TaN"}, "interface": "Pb(001) on TaN-ended TaN(0001) (ε-TaN structure)", "metal_structure": "fcc", "model": "A clean film on a clean face, at 0 K. It is strained to a common cell with at least six of its atoms to a layer, and never to a smaller one or a multiple of that, even where the two lattices match, so it usually meets the face at many different sites. The work of adhesion is the work to part them, or twice the metal's surface energy if that is less. The contact angle follows from it by the Young–Dupré equation.", "method": "r²SCAN+rVV10 with PAW at 450 eV, in the DFT code. The learned potential PET-MAD searched for the face's reconstruction and the film's placing, and DFT relaxed the lowest that it found, with the ceramic's lower half held and the film's outer layers rigid. There is no dipole correction. Each material's crystal and surface energy, and an insulator's band edges, were calculated once beforehand, and aren't among this design's timed runs.", "check_against_measurements": {"summary": "The work of adhesion was compared with published wetting, mostly read at second hand (Samsonov 1980, Xiao 1996, Nicholas 1998, Frage 2002, and others). Nearly all is of liquid drops, whose works were divided by 0.78, the median ratio of the liquids' measured tensions to the calculated surface energies. Only six pairs on these crystals were scored, too few for a verdict. Changes between Ag, Cu, Co and Ni on TiN were 0.89 J/m² off, against 1.68 for predicting none. The one change of substrate was 2.7 J/m² off, against a single doubtful angle for Co on ZrN, so the least change is supported only for a change of metal. On TiN and TiC, Ag, Cu, Co and Sn came out 0.5 to 1.2 J/m² too high. Pairs that reacted in the laboratory or were disputed were left out, though some are allowed here, such as Co on TiC. The angle was not scored, and the height is unchecked. Those six are all on the rock salt structure. Two that were found later, Cu on Mo₂C and Ag on Ti₂SnC, were missed by 0.1 and 0.2 J/m². The second was calculated to wet fully, so its value is just twice silver's surface energy. The other structures are unchecked, as are films of Sb, Bi and compounds.", "properties": {"work of adhesion": {"bar": "missed, with an error in a change of 1.30 J/m² where at most 0.45 was allowed, on 4 independent changes where 8 were needed", "least_change_taken_as_resolved": "1.5 J/m²"}}}, "known_limit": "The work to part is the strained film's, while the metal's surface energy is the unstrained one. The contact angle, the cap on the work of adhesion and any interface energy therefore mix the two, and may be biased where the strain changes the film's area by over 5%, as it does in this cell. The size of that bias wasn't calculated.", "warnings": ["This face's ending names its highest atoms, or an ionic crystal's highest cation, which needn't make up its whole outer plane."], "work_of_adhesion_J_per_m2": 0.93, "work_to_part_J_per_m2": 1.08, "work_to_part_before_sides_relax_J_per_m2": 1.51, "work_to_part_by_PET_MAD_J_per_m2": 0.73, "given_back_as_sides_relax_J_per_m2": {"film": 0.25, "ceramic": 0.18}, "contact_angle_degrees": 0, "metal_surface_energy_J_per_m2": 0.47, "ceramic_surface_energy_mean_of_both_faces_J_per_m2": 3.96, "first_layer_above_highest_ceramic_atom_angstrom": 2.37, "first_layer_to_nearest_ceramic_atom": {"Pb–Ta": {"least_angstrom": 3.06, "mean_angstrom": 3.26, "film_atoms": 9, "film_atoms_near_the_least": 7, "near_means_within_angstrom": 0.35}, "Pb–N": {"least_angstrom": 2.48, "mean_angstrom": 2.73, "film_atoms": 9, "film_atoms_near_the_least": 6, "near_means_within_angstrom": 0.35}}, "in_the_top_angstrom_of_a_cell_of_the_bare_face": "1 Ta and 3 N", "area_angstrom2": 116.6, "film_principal_strains": [0.0474, 0.0079], "angle_as_laid_between_film_shortest_in_plane_bond_and_face_shortest_repeat_degrees": 16.1, "k_mesh": [5, 1, 1], "crystals": ["TaN is indexed in P-62m, with a = 5.189 Å, c = 2.904 Å, as DFT relaxed it. It started from the Crystallography Open Database's entry 2106407, which PET-MAD relaxed first."], "structure_relaxed_by_PET_MAD": {"cell_angstrom": [[5.189, 0.0, 0.0], [2.594, 22.469, 0.0], [0.0, 0.0, 28.442]], "elements": ["Ta", "Ta", "Ta", "Ta", "Ta", "N", "N", "N", "N", "N", "N", "N", "N", "N", "N", "N", "N", "N", "N", "N", "Ta", "Ta", "Ta", "Ta", "Ta", "Ta", "Ta", "Ta", "Ta", "Ta", "Ta", "Ta", "Ta", "Ta", "Ta", "N", "N", "N", "N", "N", "N", "N", "N", "N", "N", "N", "N", "N", "N", "N", "Ta", "Ta", "Ta", "Ta", "Ta", "Ta", "Ta", "Ta", "Ta", "Ta", "Ta", "Ta", "Ta", "Ta", "Ta", "N", "N", "N", "N", "N", "N", "N", "N", "N", "N", "N", "N", "N", "N", "N", "Ta", "Ta", "Ta", "Ta", "Ta", "Ta", "Ta", "Ta", "Ta", "Ta", "Pb", "Pb", "Pb", "Pb", "Pb", "Pb", "Pb", "Pb", "Pb", "Pb", "Pb", "Pb", "Pb", "Pb", "Pb", "Pb", "Pb", "Pb", "Pb", "Pb", "Pb", "Pb", "Pb", "Pb", "Pb", "Pb", "Pb", "Pb", "Pb", "Pb", "Pb", "Pb", "Pb", "Pb", "Pb", "Pb"], "positions_angstrom": [[2.596, 13.51, 13.13], [5.192, 17.95, 13.148], [5.168, -0.026, 12.685], [2.588, 4.49, 13.124], [5.169, 9.01, 12.683], [4.405, 13.509, 12.524], [6.995, 17.947, 12.522], [1.919, -0.025, 12.64], [4.397, 4.492, 12.521], [1.919, 9.006, 12.637], [4.229, 10.712, 12.658], [6.878, 15.055, 12.517], [4.262, 19.5, 12.542], [4.23, 1.681, 12.635], [1.672, 6.049, 12.537], [1.665, 11.953, 12.544], [4.288, 16.414, 12.51], [6.82, 20.748, 12.648], [1.672, 2.937, 12.529], [4.233, 7.3, 12.647], [2.597, 10.497, 11.348], [5.195, 14.985, 11.314], [2.585, 19.463, 11.325], [2.595, 1.482, 11.346], [5.182, 5.998, 11.33], [5.179, 11.992, 11.321], [2.6, 16.472, 11.314], [5.19, 20.957, 11.346], [5.18, 2.986, 11.33], [2.596, 7.502, 11.349], [2.594, 13.478, 9.71], [5.189, 17.98, 9.707], [0.0, -0.003, 9.79], [2.591, 4.493, 9.714], [5.19, 8.991, 9.794], [4.602, 13.489, 9.813], [7.197, 17.972, 9.813], [2.024, -0.003, 9.823], [4.602, 4.495, 9.819], [2.025, 8.993, 9.824], [4.175, 10.745, 9.819], [6.784, 15.216, 9.809], [4.183, 19.711, 9.819], [4.175, 1.751, 9.818], [1.592, 6.232, 9.822], [1.588, 11.745, 9.82], [4.188, 16.242, 9.81], [6.769, 20.712, 9.82], [1.589, 2.754, 9.822], [4.175, 7.236, 9.82], [2.594, 10.486, 8.369], [5.189, 14.979, 8.369], [2.594, 19.473, 8.369], [2.594, 1.498, 8.369], [5.189, 5.992, 8.369], [5.189, 11.984, 8.369], [2.594, 16.477, 8.369], [5.189, 20.971, 8.369], [5.189, 2.996, 8.369], [2.594, 7.49, 8.369], [2.594, 13.482, 6.877], [5.189, 17.976, 6.877], [5.189, 0.001, 6.877], [2.594, 4.494, 6.877], [5.189, 8.988, 6.877], [4.623, 13.482, 6.921], [7.217, 17.976, 6.921], [2.028, 0.001, 6.921], [4.623, 4.495, 6.921], [2.028, 8.988, 6.921], [4.174, 10.745, 6.923], [6.769, 15.239, 6.923], [4.174, 19.732, 6.923], [4.174, 1.757, 6.923], [1.58, 6.251, 6.923], [1.58, 11.725, 6.92], [4.174, 16.219, 6.92], [6.768, 20.713, 6.92], [1.58, 2.737, 6.92], [4.174, 7.231, 6.92], [2.595, 10.487, 5.5], [5.19, 14.981, 5.5], [2.595, 19.475, 5.5], [2.595, 1.499, 5.5], [5.19, 5.993, 5.5], [5.187, 11.984, 5.5], [2.592, 16.478, 5.5], [5.187, 20.972, 5.5], [5.187, 2.997, 5.5], [2.592, 7.49, 5.5], [7.673, 19.437, 15.142], [10.283, 17.106, 15.973], [7.659, 14.207, 15.985], [7.496, 24.563, 15.14], [10.176, 22.05, 15.121], [7.516, 29.208, 15.093], [10.152, 26.901, 16.037], [7.615, 34.289, 15.052], [10.113, 31.696, 15.15], [10.309, 19.709, 17.855], [7.697, 17.033, 17.928], [5.073, 14.281, 17.917], [10.278, 24.238, 17.81], [7.692, 21.948, 17.646], [10.279, 29.526, 17.849], [7.587, 26.901, 18.044], [10.301, 34.039, 17.791], [7.669, 31.802, 17.652], [7.644, 19.424, 20.465], [10.238, 16.927, 20.465], [7.644, 14.431, 20.465], [7.644, 24.417, 20.465], [10.238, 21.92, 20.465], [7.644, 29.41, 20.465], [10.238, 26.913, 20.465], [7.644, 34.403, 20.465], [10.238, 31.906, 20.465], [10.238, 19.424, 22.942], [7.644, 16.927, 22.942], [5.05, 14.431, 22.942], [10.238, 24.417, 22.942], [7.644, 21.92, 22.942], [10.238, 29.41, 22.942], [7.644, 26.913, 22.942], [10.238, 34.403, 22.942], [7.644, 31.906, 22.942]]}, "structure_relaxed_by_DFT": {"cell_angstrom": [[5.189, 0.0, 0.0], [2.594, 22.469, 0.0], [0.0, 0.0, 28.442]], "elements": ["Ta", "Ta", "Ta", "Ta", "Ta", "N", "N", "N", "N", "N", "N", "N", "N", "N", "N", "N", "N", "N", "N", "N", "Ta", "Ta", "Ta", "Ta", "Ta", "Ta", "Ta", "Ta", "Ta", "Ta", "Ta", "Ta", "Ta", "Ta", "Ta", "N", "N", "N", "N", "N", "N", "N", "N", "N", "N", "N", "N", "N", "N", "N", "Ta", "Ta", "Ta", "Ta", "Ta", "Ta", "Ta", "Ta", "Ta", "Ta", "Ta", "Ta", "Ta", "Ta", "Ta", "N", "N", "N", "N", "N", "N", "N", "N", "N", "N", "N", "N", "N", "N", "N", "Ta", "Ta", "Ta", "Ta", "Ta", "Ta", "Ta", "Ta", "Ta", "Ta", "Pb", "Pb", "Pb", "Pb", "Pb", "Pb", "Pb", "Pb", "Pb", "Pb", "Pb", "Pb", "Pb", "Pb", "Pb", "Pb", "Pb", "Pb", "Pb", "Pb", "Pb", "Pb", "Pb", "Pb", "Pb", "Pb", "Pb", "Pb", "Pb", "Pb", "Pb", "Pb", "Pb", "Pb", "Pb", "Pb"], "positions_angstrom": [[2.595, 13.494, 12.56], [5.192, 17.959, 12.551], [5.185, -0.027, 12.551], [2.585, 4.488, 12.579], [5.185, 9.008, 12.549], [4.55, 13.458, 12.602], [7.147, 17.993, 12.604], [1.957, -0.023, 12.617], [4.533, 4.49, 12.589], [1.957, 9.001, 12.615], [4.212, 10.697, 12.627], [6.817, 15.177, 12.575], [4.193, 19.644, 12.617], [4.222, 1.677, 12.603], [1.599, 6.193, 12.628], [1.595, 11.804, 12.622], [4.224, 16.277, 12.576], [6.808, 20.751, 12.632], [1.596, 2.784, 12.634], [4.226, 7.303, 12.61], [2.589, 10.5, 11.349], [5.192, 14.972, 11.362], [2.587, 19.47, 11.297], [2.587, 1.492, 11.361], [5.18, 5.981, 11.318], [5.184, 11.98, 11.299], [2.601, 16.478, 11.361], [5.188, 20.95, 11.348], [5.184, 2.999, 11.32], [2.592, 7.488, 11.36], [2.594, 13.485, 9.75], [5.188, 17.971, 9.754], [0.001, 0.0, 9.768], [2.586, 4.494, 9.764], [5.19, 8.988, 9.769], [4.623, 13.483, 9.804], [7.218, 17.971, 9.803], [2.034, -0.002, 9.815], [4.616, 4.492, 9.802], [2.035, 8.988, 9.816], [4.17, 10.746, 9.806], [6.767, 15.24, 9.806], [4.175, 19.729, 9.804], [4.172, 1.758, 9.812], [1.577, 6.252, 9.815], [1.581, 11.727, 9.805], [4.173, 16.213, 9.807], [6.765, 20.71, 9.806], [1.578, 2.734, 9.815], [4.172, 7.228, 9.812], [2.594, 10.486, 8.369], [5.189, 14.979, 8.369], [2.594, 19.473, 8.369], [2.594, 1.498, 8.369], [5.189, 5.992, 8.369], [5.189, 11.984, 8.369], [2.594, 16.477, 8.369], [5.189, 20.971, 8.369], [5.189, 2.996, 8.369], [2.594, 7.49, 8.369], [2.594, 13.482, 6.877], [5.189, 17.976, 6.877], [5.189, 0.001, 6.877], [2.594, 4.494, 6.877], [5.189, 8.988, 6.877], [4.623, 13.482, 6.921], [7.217, 17.976, 6.921], [2.028, 0.001, 6.921], [4.623, 4.495, 6.921], [2.028, 8.988, 6.921], [4.174, 10.745, 6.923], [6.769, 15.239, 6.923], [4.174, 19.732, 6.923], [4.174, 1.757, 6.923], [1.58, 6.251, 6.923], [1.58, 11.725, 6.92], [4.174, 16.219, 6.92], [6.768, 20.713, 6.92], [1.58, 2.737, 6.92], [4.174, 7.231, 6.92], [2.595, 10.487, 5.5], [5.19, 14.981, 5.5], [2.595, 19.475, 5.5], [2.595, 1.499, 5.5], [5.19, 5.993, 5.5], [5.187, 11.984, 5.5], [2.592, 16.478, 5.5], [5.187, 20.972, 5.5], [5.187, 2.997, 5.5], [2.592, 7.49, 5.5], [7.812, 19.469, 14.589], [10.307, 16.816, 15.394], [7.706, 14.52, 15.441], [7.966, 24.858, 14.684], [10.276, 22.047, 15.013], [7.968, 29.008, 14.677], [10.626, 26.924, 15.636], [7.837, 34.43, 14.593], [10.235, 31.804, 15.026], [10.463, 19.508, 17.362], [7.794, 17.088, 17.52], [5.179, 14.292, 17.538], [10.442, 24.289, 17.437], [7.827, 21.98, 17.365], [10.441, 29.543, 17.45], [7.99, 26.916, 17.642], [10.426, 34.31, 17.407], [7.806, 31.852, 17.344], [7.77, 19.429, 19.95], [10.364, 16.932, 19.95], [7.77, 14.436, 19.95], [7.77, 24.422, 19.95], [10.364, 21.925, 19.95], [7.77, 29.415, 19.95], [10.364, 26.918, 19.95], [7.77, 34.408, 19.95], [10.364, 31.912, 19.95], [10.364, 19.429, 22.427], [7.77, 16.932, 22.427], [5.175, 14.436, 22.427], [10.364, 24.422, 22.427], [7.77, 21.925, 22.427], [10.364, 29.415, 22.427], [7.77, 26.918, 22.427], [10.364, 34.408, 22.427], [7.77, 31.912, 22.427]]}, "work_of_adhesion_is_capped": "The calculated work to part is larger than the metal's own work of cohesion, so the work of adhesion is the latter. The work to part is the interface's, and a margin of under about 0.1 J/m² doesn't settle which would break first.", "run_times": ["search of a film's placings with PET-MAD (126 atoms): 95 s on 16 vCPUs (AMD EPYC).", "r²SCAN+rVV10 relaxation of a slab, 5 runs (36 to 126 atoms): 24 to 1,183 s each on 16 vCPUs (AMD EPYC, Intel Xeon)."]}